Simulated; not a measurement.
{"formula": "C6H15N3O10P2", "space_group": "P2_1", "property": "Bader charges", "method": {"name": "r²SCAN+rVV10, with Bader's analysis of the density", "program": "our DFT code", "known_error": "In our tests on over 100 crystals, our DFT code's and VASP's mean charges of an element differed by 0.01 e in the median, and by about 0.3 e at most, in perchlorates, where our DFT code's match a calculation with all the electrons."}, "notes": ["Sites are numbered by element in the order of the structure's list, and are given only where an element's atoms differ by 0.05 e or more.", "A Bader charge is not an oxidation state: in a salt it's usually smaller, and in an alloy it also counts how the atoms share the space.", "Our own script averages the atoms' charges, and gives any maximum of the density on a bond between two like atoms of a non-metal or metalloid to those atoms.", "The remaining notes are on the crystal's structure and ground state.", "In a crystal of molecules, the gap in r²SCAN+rVV10 was typically 35 to 45% narrower than by G₀W₀ in our tests."], "values": {"mean_charges_e": {"C": 0.67, "H": 0.44, "P": 3.88, "O": -1.46, "N": -1.3}, "charges_of_unlike_sites_e": {"C1": 0.41, "C2": 1.1, "C3": 0.42, "C4": 0.05, "C5": 1.77, "C6": 0.3, "H1": 0.15, "H2": 0.68, "H3": 0.66, "H4": 0.22, "H5": 0.57, "H6": 0.57, "H7": 0.48, "H8": 0.67, "H9": 0.67, "H10": 0.07, "H11": 0.67, "H12": 0.09, "H13": 0.51, "H14": 0.11, "H15": 0.53, "O1": -1.48, "O2": -1.5, "O3": -1.52, "O4": -1.53, "O5": -1.28, "O6": -1.27, "O7": -1.49, "O8": -1.48, "O9": -1.53, "O10": -1.47, "N1": -1.36, "N2": -1.36, "N3": -1.16}, "mean_basin_volumes_Å3": {"C": 8.1, "H": 3.1, "P": 2.9, "O": 17.7, "N": 13.6}}, "structure": {"cell": {"a": 8.729, "b": 8.878, "c": 8.844, "beta": 110.5}, "sites": [["C", "2a", 0.014, 0, 0.3774], ["C", "2a", 0.0772, 0.7283, 0.7027], ["C", "2a", 0.1452, 0.0951, 0.4254], ["C", "2a", 0.3216, 0.0669, 0.5149], ["C", "2a", 0.3937, 0.5515, 0.4961], ["C", "2a", 0.4239, 0.0659, 0.4048], ["H", "2a", 0.0063, 0.8799, 0.3894], ["H", "2a", 0.014, 0.4101, 0.9789], ["H", "2a", 0.1363, 0.6476, 0.3462], ["H", "2a", 0.1581, 0.8206, 0.7575], ["H", "2a", 0.1571, 0.3325, 0.3952], ["H", "2a", 0.2385, 0.5422, 0.7594], ["H", "2a", 0.2591, 0.9435, 0.2129], ["H", "2a", 0.2798, 0.5895, 0.088], ["H", "2a", 0.2814, 0.0539, 0.9283], ["H", "2a", 0.3354, 0.9583, 0.5763], ["H", "2a", 0.3348, 0.2677, 0.0762], ["H", "2a", 0.3705, 0.153, 0.6073], ["H", "2a", 0.383, 0.8359, 0.3576], ["H", "2a", 0.4042, 0.1687, 0.3333], ["H", "2a", 0.4555, 0.9271, 0.2281], ["P", "2a", 0.0062, 0.1644, 0.9075], ["P", "2a", 0.473, 0.4657, 0.048], ["O", "2a", 0.0145, 0.6452, 0.2751], ["O", "2a", 0.0643, 0.8218, 0.0715], ["O", "2a", 0.099, 0.5484, 0.0478], ["O", "2a", 0.1874, 0.1521, 1.0054], ["O", "2a", 0.3187, 0.6723, 0.4385], ["O", "2a", 0.3334, 0.4231, 0.4802], ["O", "2a", 0.3383, 0.9812, 0.8758], ["O", "2a", 0.4011, 0.6042, 0.1097], ["O", "2a", 0.409, 0.4544, 0.8674], ["O", "2a", 0.4407, 0.321, 0.1329], ["N", "2a", 0.0839, 0.2366, 0.3728], ["N", "2a", 0.1217, 0.5855, 0.7003], ["N", "2a", 0.3764, 0.9349, 0.2933]], "relaxed_in": "r²SCAN+rVV10", "starting_structure": "a measured one from the Crystallography Open Database"}, "ground_state": {"method": "r²SCAN+rVV10", "program": "our DFT code", "energy_above_hull_meV_per_atom": 99, "magnetic_order": "none"}, "run_times": {"this_property": ["Our DFT code, r²SCAN+rVV10 single point with Bader charges (72 atoms, 72 k-points): 46 s on 16 vCPUs (AMD EPYC)."]}}